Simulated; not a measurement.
{"formula": "Rb2PuHfTe4", "space_group": "P2/m", "property": "relaxed structure and formation energy", "method": {"name": "r²SCAN+rVV10", "program": "dft", "known_error": "On compounds of Pa to Cm in our tests, with or without rVV10, it missed over 50 measured formation enthalpies by 0.07 to 0.08 eV per atom and 147 volumes by 2.2% on average."}, "notes": ["A learned potential took the relaxation's first steps, and DFT finished it. No distortion of lower symmetry was looked for, except any that an order of spins or orbitals brings, so the crystal may be unstable against one.", "The values with spin–orbit coupling rest on a further run, with no atom moved and the spins started along c. All the others leave it out. With Pa to Cm we haven't tested the coupling's effect on the formation energy against measurement, and it can differ much between functionals and between programs.", "The hull is built from a list of measured and predicted phases of these elements, in the same method. Most of those were relaxed by a learned potential and then loosely by DFT, which in a few left the potential's cell as it was.", "In our tests the cohesive energies of 22 transition metals missed by 0.4 eV per atom on average, and a compound carries its elements' errors in proportion.", "In our tests the cohesive energies of Th to Cm missed by up to 1 eV per atom.", "The density takes Pu's mass number as 244.", "The states at the Fermi level are averaged over about 0.1 eV.", "A label such as Rb1 counts that element's sites, in the structure's order.", "Our list of phases has no other structure of this formula, so none was compared.", "A partly filled 5f shell has several states in r²SCAN, and a calculation can end in one that is up to 0.1 eV per atom above the lowest, with another gap and another ranking of the magnetic orders. In our tests, r²SCAN's volumes for metals with moments on plutonium ran from 6% too small to 10% too large.", "The moments on plutonium are the spins alone, without the orbital moment, which opposes the spin and is usually as large or larger. The real moments on plutonium, and their order, may be quite different, and in many such metals they vanish. With five 5f electrons plutonium's real moment is about 1 μB at most, and with six it is zero, so a larger spin here doesn't mean a larger real moment.", "Plutonium has no stable isotope, so this crystal is radioactive.", "DFT can miss strong correlation in the 5f bands of plutonium, so the real states at the Fermi level may be quite different.", "r²SCAN+rVV10 can give a metal moments that are too large, or that the real one lacks, and can choose the wrong order."], "caution": "Some of these results are doubtful; see the notes after them.", "structure": {"cell": {"a": 7.647, "b": 4.36, "c": 8.845, "beta": 106.21}, "sites": [["Rb", "1a", 0, 0, 0], ["Rb", "1e", 0.5, 0.5, 0], ["Pu", "1f", 0, 0.5, 0.5], ["Hf", "1g", 0.5, 0, 0.5], ["Te", "2m", 0.2558, 0, 0.7039], ["Te", "2n", 0.2872, 0.5, 0.3051]], "relaxed_in": "r²SCAN+rVV10", "before_relaxation": {"source": "a calculated one from the Alexandria database", "space_group": "P2/m", "cell": {"a": 7.703, "b": 4.389, "c": 8.93, "beta": 106.23}, "sites": [["Rb", "1a", 0, 0, 0], ["Rb", "1e", 0.5, 0.5, 0], ["Pu", "1f", 0, 0.5, 0.5], ["Hf", "1g", 0.5, 0, 0.5], ["Te", "2m", 0.2534, 0, 0.6991], ["Te", "2n", 0.2874, 0.5, 0.3077]]}}, "values": {"formation_energy_eV_per_atom": -1.24, "energy_above_hull_meV_per_atom": 33, "cohesive_energy_eV_per_atom": 4.0, "band_gap_eV": 0.0, "states_at_fermi_level_per_eV_per_atom": 0.49, "unenhanced_sommerfeld_coefficient_mJ_per_K2_per_mol_of_atoms": 1.15, "density_g_per_cm3": 6.47, "volume_Å3_per_atom": 35.39, "magnetic_order": "antiferromagnetic", "kind_of_order_is_decided_in_this_method": false, "net_moment_μB_per_formula_unit": 0.0, "formation_energy_with_spin_orbit_eV_per_atom": -1.219, "band_gap_with_spin_orbit_eV": 0.0, "states_at_fermi_level_with_spin_orbit_per_eV_per_atom": 0.46, "dimensions_of_bonding": 3, "is_polar": false, "nearest_neighbours_Å": {"Hf–Te": 2.94, "Pu–Te": 3.14, "Rb–Te": 3.52}, "neighbours": {"Rb1": "6 Te at 3.68 Å [RbTe₆ octahedron, angles 73 to 107°]", "Rb2": "6 Te at 3.52 Å", "Pu": "6 Te (4 at 3.14 and 2 at 3.15 Å) [PuTe₆ octahedron, angles 84 to 96°]", "Hf": "6 Te (2 at 2.94 and 4 at 2.97 Å) [HfTe₆ octahedron, angles 85 to 95°]", "Te1": "1 Hf at 2.94 Å, 2 Pu at 3.14 Å and 3 Rb (2 at 3.52 and 1 at 3.68 Å)", "Te2": "2 Hf at 2.97 Å, 1 Pu at 3.15 Å and 3 Rb (1 at 3.52 and 2 at 3.68 Å)"}, "lowest_mixture_of_other_formulas": [{"formula": "RbPuTe2", "space_group": "R-3m", "share_of_atoms": 0.5, "formation_energy_eV_per_atom": -1.453, "structure_is_by_analogy": true}, {"formula": "Rb2HfTe3", "space_group": "P2_1/c", "share_of_atoms": 0.333, "formation_energy_eV_per_atom": -1.182, "structure_is_by_analogy": true}, {"formula": "RbHf2Te4", "space_group": "C2/m", "share_of_atoms": 0.097, "formation_energy_eV_per_atom": -1.056, "structure_is_from": "Alexandria"}, {"formula": "Hf3Te2", "space_group": "I4/mmm", "share_of_atoms": 0.069, "formation_energy_eV_per_atom": -0.709, "structure_is_from": "the Materials Project"}], "energy_above_that_mixture_meV_per_atom": 33}, "notes_on_the_results": {"notes": ["Through its 6 Te, Pu shares edges with 2 Pu and 4 Hf. Through its 6 Te, Hf shares edges with 4 Pu and 2 Hf. That count leaves out Rb.", "The formation energy is relative to bcc Rb, distorted δ-Pu (not its usual form, antiferromagnetic in r²SCAN+rVV10, unlike the real metal), hcp Hf and trigonal Te.", "The magnetic order is undecided, since the lowest states are too close to rank with confidence."]}, "run_times": {"relaxation_and_ground_state": ["The learned potential PET-OMat, first guess at the structure, which DFT may not use (8 atoms): 7 s on 4 vCPUs (AMD EPYC).", "r²SCAN+rVV10 single point (8 atoms, 36 k-points, spin-polarised): 1.8 min on 4 vCPUs (Intel Xeon).", "r²SCAN+rVV10 single point, 13 runs (spin-polarised, light settings): from 27 s (8 atoms, 120 k-points) to 6.1 min (16 atoms, 60 k-points) on 16 vCPUs, summing to 23 min.", "r²SCAN+rVV10 single point (32 atoms, 32 k-points, spin-polarised, light settings): 5.0 min on 32 vCPUs (Intel Xeon).", "r²SCAN+rVV10 relaxation, 4 runs (spin-polarised): from 4.8 min (8 atoms, 140 k-points, 6 steps) to 6.0 min (16 atoms, 160 k-points, 2 steps) on 16 vCPUs (Intel Xeon), summing to 22 min.", "r²SCAN+rVV10 single point with band energies (16 atoms, 160 k-points, bands at 146 k-points, spin-polarised): 4.5 min on 16 vCPUs (Intel Xeon).", "r²SCAN+rVV10 single point with density of states (16 atoms, 40 k-points, 320-point k-mesh for the density of states, spin-polarised): 4.1 min on 16 vCPUs (Intel Xeon).", "r²SCAN+rVV10+SOC single point with density of states (16 atoms, 40 k-points, 320-point k-mesh for the density of states): 28 min on 16 vCPUs (Intel Xeon).", "Together these used 25 vCPU-hours."]}}